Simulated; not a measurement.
{"material": "amorphous Si₅₀B₄₅Ti₅ oxide", "nominal_atomic_percent": {"B": 16.22, "O": 63.96, "Si": 18.02, "Ti": 1.8}, "how_its_cells_were_made": "The learned potential PET-MAD-S 1.6 cooled 6 melts of about 99 atoms (starting temperature 4200 to 4500 K) at 120 K/ps, with its pressure corrected to DFT's, to 45% of their starting temperature, and then to 300 K in a few ps. VASP, in r²SCAN+rVV10 without spin, then relaxed each glass's atoms and volume at 0 K. Springs kept the hot anions from pairing. So fast a quench leaves more disorder than a real glass has, and the composition may really crystallise or unmix.", "cell": "Number 6 of 6. One cell's values scatter about the glass's.", "atoms_in_the_cell": {"B": 16, "O": 64, "Si": 18, "Ti": 2}, "structure": {"method": "A learned potential's quench, last relaxed in r²SCAN+rVV10 by our DFT code.", "cubic_cell_side_angstrom": 11.049, "positions_angstrom": {"B": [[4.11, 4.36, 4.95], [0.61, 6.04, 4.66], [10.68, 1.81, 7.63], [8.5, 5.73, 7.93], [5.1, 4.35, 10.19], [2.0, 4.63, 6.27], [1.11, 0.53, 6.09], [0.69, 0.3, 1.08], [8.66, 10.88, 1.04], [9.48, 3.57, 8.81], [7.97, 2.23, 0.97], [8.89, 9.99, 3.42], [6.96, 8.19, 0.93], [3.38, 8.54, 10.3], [9.35, 9.48, 10.04], [10.83, 5.18, 2.58]], "O": [[8.24, 9.21, 9.32], [4.64, 6.8, 7.06], [3.7, 10.56, 4.73], [0.48, 6.11, 3.29], [6.32, 9.38, 0.87], [0.57, 0.35, 2.43], [3.98, 7.33, 10.52], [3.98, 8.05, 4.14], [8.23, 0.98, 0.41], [3.31, 4.94, 8.85], [8.53, 10.78, 2.37], [11.03, 6.94, 5.47], [5.07, 3.42, 4.7], [9.25, 9.9, 0.3], [2.32, 5.88, 0.92], [3.85, 5.39, 4.11], [7.73, 3.75, 4.49], [1.43, 5.06, 5.13], [7.91, 9.79, 4.34], [4.16, 9.98, 2.25], [0.14, 1.43, 6.44], [6.19, 4.51, 6.67], [6.92, 2.05, 6.18], [7.58, 10.7, 6.81], [0.86, 5.59, 9.8], [0.4, 1.44, 0.4], [4.91, 3.02, 9.88], [1.29, 4.45, 7.41], [0.39, 7.64, 0.37], [3.95, 9.7, 10.69], [1.57, 3.1, 9.72], [8.42, 2.58, 2.19], [3.87, 9.27, 7.05], [1.84, 9.24, 3.28], [4.97, 0.53, 6.85], [6.17, 6.54, 3.97], [0.05, 1.18, 8.79], [7.15, 2.99, 0.21], [10.6, 9.24, 9.54], [5.85, 8.52, 8.65], [9.07, 5.79, 6.69], [4.65, 4.85, 0.32], [5.78, 5.15, 9.29], [1.09, 10.21, 0.45], [8.72, 6.82, 4.25], [7.54, 7.82, 2.11], [4.54, 6.84, 1.96], [8.96, 8.45, 6.31], [8.71, 4.68, 8.78], [10.06, 4.28, 3.28], [7.81, 5.22, 2.36], [6.71, 1.17, 8.73], [2.31, 0.43, 6.75], [2.13, 8.58, 9.72], [7.77, 6.79, 8.36], [10.88, 5.19, 1.22], [6.28, 8.61, 6.04], [10.17, 9.5, 3.57], [9.99, 3.17, 10.03], [5.29, 0.67, 0.5], [0.84, 10.84, 5.0], [3.38, 4.29, 6.18], [7.1, 7.43, 10.85], [9.78, 2.86, 7.67]], "Si": [[8.49, 3.93, 3.08], [6.51, 3.44, 5.5], [1.78, 4.52, 8.98], [7.7, 9.38, 5.89], [0.84, 6.08, 0.31], [7.22, 7.95, 9.31], [0.26, 2.2, 10.05], [4.92, 10.19, 0.84], [6.53, 0.84, 7.16], [9.43, 7.02, 5.69], [7.56, 6.6, 3.16], [3.87, 6.21, 0.63], [5.17, 8.31, 7.19], [3.43, 9.46, 3.58], [4.62, 6.69, 3.56], [0.58, 10.22, 3.55], [0.79, 8.95, 10.54], [3.7, 10.72, 6.34]], "Ti": [[4.83, 5.16, 7.76], [6.1, 1.78, 10.34]]}}, "density": {"method": "The volume that VASP's r²SCAN+rVV10 gave after the learned potential's quench.", "known_error": "It was 4% from the measured density (root mean square) in 45 oxide glasses and dense films.", "g_per_cm3": 2.21}, "thermal_conductivity": {"method": "Calculated by the harmonic theory of Allen and Feldman, in r²SCAN+rVV10 without spin, by our plane-wave PAW DFT code. That relaxed the cell's atoms again at its volume, to 0.003 eV/Å, and found its force constants by perturbation theory, at 500 eV and Γ. They were interpolated to 4×4×4 wavevectors, with the long-ranged forces of the Born charges. A mode's diffusivity sums its couplings to the others by the heat flux, and we gave that sum's delta function a Gaussian's standard deviation of 1.7 meV, which is four spacings of the lower half of the modes. The modes have Bose–Einstein statistics, and the structure is frozen at every temperature. Anharmonicity, the long free paths of sound waves, any electrons' heat and a film's interfaces are left out.", "known_error": "It usually reads low, and it failed its check on films. For about 55 bulk oxide glasses at room temperature, it gave a median 0.8 of the measured value, and 0.65 to 1.1 for eight in ten. About a quarter of those were measured as diffusivities, which we multiplied by our own heat capacities. For 19 oxide and nitride films the median was 0.8 too, but that range was 0.5 to 1.6, and it predicted the changes between one laboratory's films no better than assuming none. In–Zn and In–Ga–Zn oxides read 0.45 to 0.75, and no oxide of Hf or Zr could be checked. Other temperatures are nearly unchecked, and the cold values can be much lower still, as Si₃N₄'s was at 100 K.", "at_300_k_w_per_m_k": 0.784, "along_x_y_and_z_at_300_k_w_per_m_k": [0.673, 0.849, 0.83], "by_temperature_w_per_m_k": {"100 K": 0.403, "150 K": 0.544, "200 K": 0.647, "250 K": 0.724, "300 K": 0.784, "400 K": 0.871, "500 K": 0.929, "600 K": 0.97}}, "dielectric_response": {"method": "Perturbation theory in r²SCAN+rVV10 by our DFT code, on a shifted 2×2×2 mesh, with the ions' part from the harmonic modes at Γ. One soft mode can dominate that part in a cell.", "known_error": "These weren't themselves checked against measurements. In 356 oxide cells both constants were a median 2% above those of a method in VASP, whose static constant erred by about 25% against measured oxides. That one was 1.6 to 1.8 times too high for five of nine films with much La or Zr, and only 0.4 to 0.6 of the four highest measured constants, those of Nb₂O₅, SrTa₂O₆, LaLuO₃ and a bismuth borate.", "electronic_dielectric_constant": 2.3, "static_dielectric_constant": 4.13, "mean_born_charges_e": {"B": 2.29, "O": -1.63, "Si": 3.36, "Ti": 3.74}}, "run_times": ["r²SCAN+rVV10 relaxation, perturbation theory with a field and Allen–Feldman sums in our DFT code (100 atoms): 365 s on 16 vCPUs (AMD EPYC)."]}